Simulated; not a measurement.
{"film": "amorphous InGaZnO₄ of low density (5.53 g/cm³)", "defect": "one H in an oxygen vacancy", "method": "Plane-wave PAW DFT in our DFT code, at the one k-point (¼, ¼, ¼) and at the film's own fixed lattice. r²SCAN found the structures, with the middle of a smooth cutoff at 330 eV in the searches and then at 540 eV. HSE06, DD-PBE0 and HISS are single points at those structures, at 510 eV. DD-PBE0 has 1/ε∞ = 0.292 of exact exchange, by the film's calculated ε∞, and HISS is a double range-separated hybrid. An even number of electrons was relaxed without spin, and then tested for a lower magnetic state in r²SCAN, but in the hybrids only at saddles with a narrow gap. \"HSE06, relaxed\" is no single point, but has each structure converged again in HSE06. At each charge DFT relaxed starting structures about the site, and for a full shell that stayed there a learned potential proposed more. The lowest form at the site was taken, which needn't be the lowest in the cell. Where hops were searched, it then settled, step by step, into any lower minimum that it reaches with its electrons kept, either over less than 0.2 eV or, if that minimum is no hop away, by a way no higher than its lowest hop. Values are for the settled form unless they say otherwise. Only forms with the H on metal were searched, and a hydroxyl beside trapped electrons may lie lower. Further electrons count as the defect's if a metal within 4.2 Å of the H has a good share of them, so their trap may be a new bond beside it. Some starts at −1 moved metals or an O by 1 to 3 Å to make room for one, and how fast such a form arises is unknown. The learned potential followed up only the first round of those starts, and only where that gave a new or lower form. A formation energy has the Fermi level at the conduction edge, counts O from ½O₂ and H from ½H₂ at rest, and has Kumagai and Oba's correction for a charge's images. A level (q/q′) is the Fermi level at which those charges tie. Levels are counted from the same method's conduction edge in the perfect cell, with its atoms at rest, so a negative one is in the gap and a positive one in the band. A hop moves an O or H by over 1.5 Å to another site, or changes what an H is bonded to. It keeps any trapped electrons at every minimum and saddle on its way, and in r²SCAN has a barrier back of at least 0.15 eV. Its barrier is r²SCAN's highest saddle over the start, with no zero-point energy or correction for images. Where it has several, those within 0.1 eV of that one were tested too, and some lower ones, as where its prefactor is large. Its rate adds the waiting time over any of them that lengthens the wait by a quarter or more in some method. An untested one may still be the slowest. A rate is along that one way, and counts no time in any minimum but the start. A hop's end may fall further. A single hop may be undone, so these aren't the activation energies of diffusion. Rates are from harmonic transition-state theory with quantum modes and no thermal expansion, times Skodje and Truhlar's tunnelling factor for a parabolic barrier. A prefactor is one saddle's rate divided by exp(−barrier/kT), so it includes the zero-point energy, which the barrier leaves out. Every method's rate has r²SCAN's prefactor, in which any other mode within 15 cm⁻¹ of zero counts as 15. A site that has no such form, as one that traps nothing, has no value. A hop is a site's lowest of its sort in r²SCAN, even where the defect would sooner ionise. A site has no value where none of that sort was converged, and may have none where its search suggests a lower one, so those that have one needn't be typical. Nor has it one in a method in which the hop is shallow, with a filled level at its start or a counted saddle over the conduction edge or within 0.3 eV of it. Two sites of a cell that give the same values, as where they lead to one form, count once. Each quantity is over the sites that have it in all the methods shown, and a method that lacks over a fifth of its sites isn't shown. Sites are grouped by the metals about the vacant site, the hydroxyl's O or the hydride, and for a level about the O that was taken out.", "film's_making": "The film is modelled by 8 cubic, periodic and stoichiometric cells of 168 atoms, with no surface and no hydrogen of their own. A learned potential cooled each from a melt, at 10 K/ps from 1,900 to 700 K, in a swollen box that it then released, which left it less dense, with wider voids. r²SCAN relaxed the cells to zero pressure, though a cube keeps a shear stress of about 1 GPa, and aged them: it put a vacancy (neutral, and +2) or a proton at each O, or a hydride beside each metal atom, relaxed, undid that and relaxed again, and kept any form that was over 0.04 eV lower with no O–O or metal–metal bond. A wider search can still find lower ones. A sputtered or ALD film isn't made so, and its structure may differ.", "known_errors": {"levels": "At 34 sites r²SCAN's search was repeated with twice the effort and another seed. Of their 60 forms, 49 kept their energy within 0.05 eV. Seven came out lower, by up to 0.4 eV (about 30% of r²SCAN's gap), and four higher, by up to 0.75. Forms in five compositions were relaxed again in cells eight times as large, in r²SCAN at the lower cutoff and with no new search. Some bare vacancies then gave their electrons to the band, and fell by 0.4 to 1.5 eV (30% of r²SCAN's gap or more), so the small cell can hold forms that a film wouldn't. They were all three neutral ones whose filled level lay within 0.3 eV of the conduction edge, three of 13 from there to 0.7, and seven of nine at +1 within 0.6, but none of 13 deeper forms. With electrons kept at the defect, 39 levels moved by 0.05 eV (root mean square; 4% of that gap), and 81 formation energies by 0.06, but 20 others, in which more than five atoms move over 0.5 Å, by 0.18 (15%). At the same structures, 16 r²SCAN levels differed in VASP by 0.04 eV, and 40 formation energies by 0.07 (root mean squares; 3 and 5% of the gap). From each method's conduction edge, 29 levels lay on average 0.57 eV higher in r²SCAN than in the RPA with G₀W₀'s edge, and 0.40 higher in HSE06 (19 and 14% of G₀W₀'s gap). DD-PBE0's and HISS's differed from the RPA's by 2 and 5% of it (root mean squares), though their gaps are 17% wider. Those tests were made before starts that rearrange the film were added at −1. With about twice the starts, that form's energy then stayed within 0.05 eV at 11 of 16 sites, fell at two, by up to 0.7 eV (about half of r²SCAN's gap), and rose at three, by up to 0.5. In cells eight times as large, 20 forms with two electrons trapped beside one H were relaxed again too. Five of the nine whose filled level lay over r²SCAN's conduction edge or within 0.3 eV of it gave them to the band, but none of 11 deeper ones. With their electrons kept, their levels moved by 0.05 eV (root mean square; 3% of r²SCAN's gap). ", "hops": "At 34 sites r²SCAN's search was repeated with twice the effort and another seed. Of their 50 lowest barriers, 37 stayed within 0.05 eV. The rest moved by a median of 24%, and three several-fold, mostly as the defect began in another form. At the full cutoff and with opposite finite differences, 12 hops' r²SCAN prefactors moved by 0.08 of a decade (root mean square; 20%), but the harmonic approximation itself wasn't tested. Converged again in cells eight times as large, in r²SCAN at the lower cutoff, 61 barriers moved by 0.10 eV (root mean square; 12% of their mean), and most where the defect rearranges the film widely. Nine more had saddles whose filled level lay over r²SCAN's conduction edge or within 0.3 eV of it, and at least four of those ionised. Even with their electrons kept at the defect, the nine fell by 25% on average (17% in HSE06 at those structures), and two by over 75%. At the same structures, 31 r²SCAN barriers differed in VASP by 0.05 eV (root mean square; 6%). Against the RPA at the same structures, 36 barriers of defects with H were on average 12% lower in r²SCAN, and 7 to 8% in HSE06 and DD-PBE0, while HISS's scattered by 12%. For 24 of bare vacancies, the root mean square difference was 5% in HSE06 and DD-PBE0, 10% in r²SCAN and 14% in HISS."}, "lab_check": {"levels": "We found no measured thermodynamic level or formation energy of this defect in an amorphous film, so those and their trends with composition are unchecked. In crystalline ZnO, r²SCAN makes H on an O site a shallow donor, as is observed. Five of hydrogen's harmonic wavenumbers in crystalline ZnO and In₂O₃ were 5.3% from measured ones in r²SCAN (root mean square, with the stretches' anharmonicity taken out), which just misses our bar of 5%. This defect's two were 8% low and 5% high. HSE06's gap of amorphous InGaZnO₄ is 21% under measured ones, and DD-PBE0's and HISS's are 8 to 9% over.", "hops": "We found no measured barrier or rate that is known to be this defect's, so these values are unchecked. Models of films' anneals and transistors' drift that were built on like calculations have missed their tests against measurements."}, "density_g/cm³": 5.53, "sites": "24 in 8 cells, each chosen at random, apart from its cell's others", "of_which_are_in_a_lower_form_of_their_cell,_to_which_the_defect_led,_and_needn't_be_typical": 1, "mean_gap_eV": {"r²SCAN": 1.37, "HSE06": 2.52, "DD-PBE0": 3.63, "HISS": 3.42, "HSE06, relaxed": 2.6}, "sites_that_trap_no_further_electrons_in_r²SCAN,_which_alone_searched_them": 0, "other_sites_by_their_stable_charge_at_the_conduction_edge,_before_any_hop": {"r²SCAN": {"+1": 24}, "HSE06": {"+1": 23, "−1": 1}, "DD-PBE0": {"+1": 14, "−1": 10}, "HISS": {"+1": 17, "−1": 7}, "HSE06, relaxed": {"+1": 22, "−1": 1}}, "the level (+1/−1) from the conduction edge, in eV": {"sites": 23, "mean": {"r²SCAN": 0.66, "HSE06": 0.45, "DD-PBE0": 0.0, "HISS": 0.16, "HSE06, relaxed": 0.41}, "standard_deviation": {"r²SCAN": 0.23, "HSE06": 0.23, "DD-PBE0": 0.24, "HISS": 0.27, "HSE06, relaxed": 0.23}, "least": {"r²SCAN": 0.17, "HSE06": -0.01, "DD-PBE0": -0.48, "HISS": -0.44, "HSE06, relaxed": -0.04}, "most": {"r²SCAN": 1.0, "HSE06": 0.85, "DD-PBE0": 0.43, "HISS": 0.65, "HSE06, relaxed": 0.81}, "HSE06's_mean_by_the_metals": {"GaZn2": "0.73 at 3 sites", "In2Ga": "0.46 at 3 sites", "In3Ga": "0.26 at 3 sites"}, "note": "At 5 of those 23 sites it rests on a form that is shallow in r²SCAN, with a filled level over the conduction edge or within 0.3 eV of it, and half or more of such forms ionised in a larger cell."}, "the level (+1/−1) from the conduction edge once each charge has made the most downhill of its lowest few hops, if any, in eV": {"sites": 22, "mean": {"r²SCAN": 0.77, "HSE06": 0.58, "DD-PBE0": 0.12, "HISS": 0.26, "HSE06, relaxed": 0.54}, "standard_deviation": {"r²SCAN": 0.21, "HSE06": 0.22, "DD-PBE0": 0.23, "HISS": 0.27, "HSE06, relaxed": 0.22}, "least": {"r²SCAN": 0.25, "HSE06": 0.08, "DD-PBE0": -0.39, "HISS": -0.39, "HSE06, relaxed": 0.05}, "most": {"r²SCAN": 1.18, "HSE06": 1.02, "DD-PBE0": 0.57, "HISS": 0.75, "HSE06, relaxed": 0.98}, "HSE06's_mean_by_the_metals": {"GaZn2": "0.75 at 3 sites", "In2Ga": "0.68 at 3 sites", "In3Ga": "0.46 at 3 sites"}, "note": "At 5 of those 22 sites it rests on a form that is shallow in r²SCAN, with a filled level over the conduction edge or within 0.3 eV of it, and half or more of such forms ionised in a larger cell."}, "the formation energy at charge +1, in eV": {"sites": 23, "mean": {"r²SCAN": 2.98, "HSE06": 3.04, "DD-PBE0": 3.54, "HISS": 3.63, "HSE06, relaxed": 3.08}, "standard_deviation": {"r²SCAN": 0.41, "HSE06": 0.4, "DD-PBE0": 0.4, "HISS": 0.42, "HSE06, relaxed": 0.39}, "least": {"r²SCAN": 2.09, "HSE06": 2.26, "DD-PBE0": 2.78, "HISS": 2.78, "HSE06, relaxed": 2.31}, "most": {"r²SCAN": 3.81, "HSE06": 3.9, "DD-PBE0": 4.41, "HISS": 4.52, "HSE06, relaxed": 3.93}, "HSE06's_mean_by_the_metals": {"GaZn2": "2.85 at 3 sites", "In2Ga": "2.82 at 3 sites", "In3Ga": "3.18 at 3 sites"}}, "the formation energy at charge −1, in eV": {"sites": 24, "mean": {"r²SCAN": 4.31, "HSE06": 3.93, "DD-PBE0": 3.54, "HISS": 3.95, "HSE06, relaxed": 3.89}, "standard_deviation": {"r²SCAN": 0.37, "HSE06": 0.4, "DD-PBE0": 0.42, "HISS": 0.5, "HSE06, relaxed": 0.4}, "least": {"r²SCAN": 3.55, "HSE06": 3.17, "DD-PBE0": 2.77, "HISS": 3.04, "HSE06, relaxed": 3.13}, "most": {"r²SCAN": 4.95, "HSE06": 4.49, "DD-PBE0": 4.19, "HISS": 4.91, "HSE06, relaxed": 4.44}, "HSE06's_mean_by_the_metals": {"GaZn2": "4.30 at 3 sites", "In2Ga": "3.74 at 3 sites", "In3Ga": "3.71 at 3 sites"}, "note": "At 6 of those 24 sites it rests on a form that is shallow in r²SCAN, with a filled level over the conduction edge or within 0.3 eV of it, and half or more of such forms ionised in a larger cell."}, "the trapped electrons' Kohn–Sham level, where it's the highest filled one, at charge −1, from the conduction edge, in eV": {"sites": 24, "mean": {"r²SCAN": -0.46, "HSE06": -1.09, "DD-PBE0": -2.06, "HISS": -1.62, "HSE06, relaxed": -1.16}, "standard_deviation": {"r²SCAN": 0.26, "HSE06": 0.32, "DD-PBE0": 0.35, "HISS": 0.39, "HSE06, relaxed": 0.29}, "least": {"r²SCAN": -0.91, "HSE06": -1.65, "DD-PBE0": -2.65, "HISS": -2.25, "HSE06, relaxed": -1.79}, "most": {"r²SCAN": 0.19, "HSE06": -0.23, "DD-PBE0": -1.1, "HISS": -0.5, "HSE06, relaxed": -0.39}, "HSE06's_mean_by_the_metals": {"GaZn2": "-1.21 at 3 sites", "In2Ga": "-1.06 at 3 sites", "In3Ga": "-1.41 at 3 sites"}, "note": "It leaves out any site whose level is buried in the valence band in one of these methods, and so may be too shallow. At 6 of those 24 sites it rests on a form that is shallow in r²SCAN, with a filled level over the conduction edge or within 0.3 eV of it, and half or more of such forms ionised in a larger cell."}, "the energy of filling the same site's vacancy from H₂, from charge 0 to +1, for each H and with electrons at the conduction edge, in eV": {"sites": 22, "mean": {"r²SCAN": -0.45, "HSE06": -0.2, "DD-PBE0": 0.21, "HISS": -0.02, "HSE06, relaxed": -0.16}, "standard_deviation": {"r²SCAN": 0.38, "HSE06": 0.41, "DD-PBE0": 0.42, "HISS": 0.45, "HSE06, relaxed": 0.4}, "least": {"r²SCAN": -1.02, "HSE06": -0.86, "DD-PBE0": -0.48, "HISS": -0.75, "HSE06, relaxed": -0.82}, "most": {"r²SCAN": 0.5, "HSE06": 0.8, "DD-PBE0": 1.25, "HISS": 1.09, "HSE06, relaxed": 0.81}, "HSE06's_mean_by_the_metals": {"GaZn2": "-0.54 at 3 sites", "In2Ga": "0.15 at 3 sites", "In3Ga": "0.17 at 3 sites"}}, "the energy of filling the same site's vacancy from H₂, from charge +2 to +1, for each H and with electrons at the conduction edge, in eV": {"sites": 22, "mean": {"r²SCAN": -0.42, "HSE06": -0.61, "DD-PBE0": -1.1, "HISS": -1.06, "HSE06, relaxed": -0.64}, "standard_deviation": {"r²SCAN": 0.42, "HSE06": 0.44, "DD-PBE0": 0.44, "HISS": 0.47, "HSE06, relaxed": 0.44}, "least": {"r²SCAN": -1.12, "HSE06": -1.3, "DD-PBE0": -1.79, "HISS": -1.74, "HSE06, relaxed": -1.32}, "most": {"r²SCAN": 0.43, "HSE06": 0.24, "DD-PBE0": -0.26, "HISS": -0.25, "HSE06, relaxed": 0.22}, "HSE06's_mean_by_the_metals": {"GaZn2": "-0.34 at 3 sites", "In2Ga": "-0.94 at 3 sites", "In3Ga": "-0.37 at 3 sites"}}, "the barrier of the lowest hop found at charge +1 (H moves among the metals), in eV": {"sites": 15, "mean": {"r²SCAN": 1.44, "HSE06": 1.5, "DD-PBE0": 1.53, "HISS": 1.65, "HSE06, relaxed": 1.49}, "standard_deviation": {"r²SCAN": 0.8, "HSE06": 0.84, "DD-PBE0": 0.85, "HISS": 0.92, "HSE06, relaxed": 0.84}, "least": {"r²SCAN": 0.28, "HSE06": 0.24, "DD-PBE0": 0.23, "HISS": 0.22, "HSE06, relaxed": 0.24}, "most": {"r²SCAN": 3.1, "HSE06": 3.13, "DD-PBE0": 3.15, "HISS": 3.27, "HSE06, relaxed": 3.12}}, "log10 of the rate per second of the lowest hop found at charge +1 (H moves among the metals), at 100 °C": {"sites": 15, "mean": {"r²SCAN": -5.6, "HSE06": -6.3, "DD-PBE0": -6.8, "HISS": -8.4, "HSE06, relaxed": -6.2}, "standard_deviation": {"r²SCAN": 10.7, "HSE06": 11.2, "DD-PBE0": 11.4, "HISS": 12.2, "HSE06, relaxed": 11.2}}, "log10 of the rate per second of the lowest hop found at charge +1 (H moves among the metals), at 250 °C": {"sites": 15, "mean": {"r²SCAN": -0.1, "HSE06": -0.6, "DD-PBE0": -1.0, "HISS": -2.1, "HSE06, relaxed": -0.6}, "standard_deviation": {"r²SCAN": 7.6, "HSE06": 8.0, "DD-PBE0": 8.1, "HISS": 8.7, "HSE06, relaxed": 8.0}}, "log10 of the rate per second of the lowest hop found at charge +1 (H moves among the metals), at 400 °C": {"sites": 15, "mean": {"r²SCAN": 2.9, "HSE06": 2.5, "DD-PBE0": 2.3, "HISS": 1.4, "HSE06, relaxed": 2.6}, "standard_deviation": {"r²SCAN": 5.9, "HSE06": 6.2, "DD-PBE0": 6.3, "HISS": 6.7, "HSE06, relaxed": 6.2}}, "the barrier of the lowest hop found at charge +1 (from H on metal to a hydroxyl), in eV": {"sites": 21, "mean": {"r²SCAN": 1.12, "HSE06": 1.19, "DD-PBE0": 1.26, "HISS": 1.44, "HSE06, relaxed": 1.19}, "standard_deviation": {"r²SCAN": 0.18, "HSE06": 0.2, "DD-PBE0": 0.21, "HISS": 0.26, "HSE06, relaxed": 0.2}, "least": {"r²SCAN": 0.65, "HSE06": 0.75, "DD-PBE0": 0.84, "HISS": 0.96, "HSE06, relaxed": 0.74}, "most": {"r²SCAN": 1.37, "HSE06": 1.46, "DD-PBE0": 1.55, "HISS": 1.79, "HSE06, relaxed": 1.47}, "HSE06's_mean_by_the_metals": {"GaZn2": "1.30 at 3 sites", "In2Ga": "1.15 at 3 sites", "In3Ga": "1.03 at 3 sites"}}, "log10 of the rate per second of the lowest hop found at charge +1 (from H on metal to a hydroxyl), at 100 °C": {"sites": 21, "mean": {"r²SCAN": -0.3, "HSE06": -1.3, "DD-PBE0": -2.3, "HISS": -4.7, "HSE06, relaxed": -1.3}, "standard_deviation": {"r²SCAN": 2.4, "HSE06": 2.4, "DD-PBE0": 2.6, "HISS": 3.1, "HSE06, relaxed": 2.5}}, "log10 of the rate per second of the lowest hop found at charge +1 (from H on metal to a hydroxyl), at 250 °C": {"sites": 21, "mean": {"r²SCAN": 3.5, "HSE06": 2.8, "DD-PBE0": 2.1, "HISS": 0.4, "HSE06, relaxed": 2.8}, "standard_deviation": {"r²SCAN": 1.7, "HSE06": 1.8, "DD-PBE0": 1.8, "HISS": 2.2, "HSE06, relaxed": 1.8}}, "log10 of the rate per second of the lowest hop found at charge +1 (from H on metal to a hydroxyl), at 400 °C": {"sites": 21, "mean": {"r²SCAN": 5.7, "HSE06": 5.2, "DD-PBE0": 4.7, "HISS": 3.3, "HSE06, relaxed": 5.2}, "standard_deviation": {"r²SCAN": 1.4, "HSE06": 1.4, "DD-PBE0": 1.4, "HISS": 1.7, "HSE06, relaxed": 1.4}}}